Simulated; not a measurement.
{"film": "amorphous In–Si oxide (In:Si = 5:1)", "defect": "one added H", "series": "Added H atoms in amorphous In–Si oxide (In:Si = 5:1), from site to site", "method": "Plane-wave PAW DFT in our DFT code, at the one k-point (¼, ¼, ¼) and at the film's own fixed lattice. r²SCAN found the structures, with the middle of a smooth cutoff at 330 eV in the searches and then at 540 eV. HSE06, DD-PBE0 and HISS are single points at those structures, at 510 eV. DD-PBE0 has 1/ε∞ = 0.274 of exact exchange, by the film's calculated ε∞, and HISS is a double range-separated hybrid. An even number of electrons was relaxed without spin, and then tested for a lower magnetic state in r²SCAN, but in the hybrids only at saddles with a narrow gap. \"HSE06, relaxed\" is no single point, but has each structure converged again in HSE06. At each charge DFT relaxed starting structures about the site, and for a full shell that stayed there a learned potential proposed more. The lowest form at the site was taken, which needn't be the lowest in the cell. Where hops were searched, it then settled, step by step, into any lower minimum that it reaches with its electrons kept, either over less than 0.2 eV or, if that minimum is no hop away, by a way no higher than its lowest hop. Values are for the settled form unless they say otherwise. H was searched throughout one sphere, of radius 3.5 Å about an O, so its forms lie at different places. At +1 it's a hydroxyl. At −1 it was searched as H⁻ on metal, and separately as a hydroxyl beside two electrons that metals trap within 4.2 Å of the H, and a level takes the lower of those in each method unless it says otherwise. That second search mostly began by drawing two metals together as the O between them made way, or by making room for a lone pair on any Sn, Sb or Ge. It had no learned potential, hops or settling, so how fast its form arises is unknown, and charge 0 wasn't started from it. A hop moves an O or H by over 1.5 Å to another site, or changes what an H is bonded to. It keeps any trapped electrons at every minimum and saddle on its way, and in r²SCAN has a barrier back of at least 0.15 eV. Its barrier is r²SCAN's highest saddle over the start, with no zero-point energy or correction for images. Where it has several, those within 0.1 eV of that one were tested too, and some lower ones, as where its prefactor is large. Its rate adds the waiting time over any of them that lengthens the wait by a quarter or more in some method. An untested one may still be the slowest. A rate is along that one way, and counts no time in any minimum but the start. A hop's end may fall further. A single hop may be undone, so these aren't the activation energies of diffusion. Climbing-image nudged elastic bands (NEBs) ran towards the likeliest neighbouring minima. A saddle was sought at each hump, and any that converged was relaxed down both sides, until saddles, or NEBs with no hump, joined the two ends, or a few rounds had run. The lowest hops found are given, with each sort of end in turn. Rates are from harmonic transition-state theory with quantum modes and no thermal expansion, times Skodje and Truhlar's tunnelling factor for a parabolic barrier. A prefactor is one saddle's rate divided by exp(−barrier/kT), so it includes the zero-point energy, which the barrier leaves out. Every method's rate has r²SCAN's prefactor, in which any other mode within 15 cm⁻¹ of zero counts as 15. The modes are the whole cell's, at the lower cutoff. Structures and charges are r²SCAN's. A metal counts as bonded to O and to H within 2.65 and 2.45 Å for In and 2.15 and 1.95 Å for Si. A bond to O is broken or made if it passes that by 0.15 Å on both sides. Coordinates are in Å from the O, the vacant site, the H or the middle of two H.", "film's_making": "The film is modelled by 6 cubic and periodic cells of 155 atoms, with no surface and no hydrogen of their own. They're fully oxidised (In at +3, Si at +4), so no cation dopes them, and they have no carriers. A learned potential cooled each from a melt, at 30 K/ps from 1,900 to 700 K, at no pressure. Its cations began mixed at random, and cells so small can't show whether they would separate. r²SCAN relaxed the cells to zero pressure, though a cube keeps a shear stress, mostly of 1 to 2 GPa, and aged them: it put a vacancy (neutral, and +2) or a proton at each O, or a hydride beside each metal atom, relaxed, undid that and relaxed again, and kept forms that were over 0.04 eV lower with no O–O or metal–metal bond. A wider search can still find lower ones. A sputtered or ALD film isn't made so, and its structure may differ.", "known_errors": "A random sample of defects was repeated, across some tens of amorphous oxides of In or Sn with various other cations. At the same structures, 55 r²SCAN barriers differed in VASP by 0.04 eV (root mean square; 5% of their mean). Against the RPA at the same structures, 227 barriers differed by 14% of their mean in r²SCAN, 8% in HSE06, 7% in DD-PBE0 and 18% in HISS (root mean squares). On average r²SCAN's were 7% lower, and HISS's 7% higher. The following tests are of the same methods in amorphous In–Ga–Zn oxides, and not in this film. At 34 sites r²SCAN's search was repeated with twice the effort and another seed. Of their 50 lowest barriers, 37 stayed within 0.05 eV. The rest moved by a median of 24%, and three several-fold, mostly as the defect began in another form. At the full cutoff and with opposite finite differences, 12 hops' r²SCAN prefactors moved by 0.08 of a decade (root mean square; 20%), but the harmonic approximation itself wasn't tested. Converged again in cells eight times as large, in r²SCAN at the lower cutoff, 61 barriers moved by 0.10 eV (root mean square; 12% of their mean), and most where the defect rearranges the film widely. Nine more had saddles whose filled level lay over r²SCAN's conduction edge or within 0.3 eV of it, and at least four of those ionised. Even with their electrons kept at the defect, the nine fell by 25% on average (17% in HSE06 at those structures), and two by over 75%. ", "lab_check": "Nothing that this method gives for defects in this film has been checked against measurements. Against six measured amorphous oxides with Sn or Mg, HSE06's gaps were on average 31% too narrow, and HISS's and DD-PBE0's 12 and 15% off (root mean squares). What follows is of the same method in oxides of In, Ga and Zn alone. We found no measurement of single hops in a film, or of H⁻'s, so only H⁺'s long-range diffusion was tested. For H⁺ in crystalline In₂O₃, HSE06's diffusivity at 450 °C was 6 times the measured one, within our bar of 30 times, but its activation energy was 44% (0.21 eV) too high, which misses our bar of 25%. In amorphous InGaZnO₄, HSE06's diffusivity (a geometric mean of eight cells) was off from four measured ones by a factor of 12 (from the logarithms' root mean square), within the bar of 30, being about 12 times too low at 100 °C and 19 times too high at 400. Its activation energy was 54% (0.44 eV) over the slope through those four, which misses the bar of 25%, and the other methods' were 46 to 68% over. The search was widened after the first comparison, in which HSE06 had a factor of 14 and 61%. The four are from one study, by way of a later paper's figure, of films rich in H whose ratio we took to be 1:1:1, and don't lie on one line: deuterium's slope up to 200 °C is 0.89 eV, and H's from 300 °C is 1.29. In crystalline ZnO, where we set no bar as measured slopes disagree, HSE06's diffusivity at 300 °C was about 85 times two measured ones, which traps may lower. Models of films' anneals and transistors' drift that were built on like calculations have missed their tests against measurements.", "cell": {"atoms": "In50 Si10 O95", "side_Å": 12.62, "film's_density_g/cm³": 6.14}, "site": "cell 6, site 98, an O that was chosen at random, apart from its cell's others", "charges": [{"charge": "+1", "start": {"hydrogen_is": "a hydroxyl", "hydrogen": [{"nearest_O_Å": 1.012, "next_O_Å": 1.58, "between_those_O_Å": 2.58, "nearest_O's_metals": "In at 2.20 Å (5 O), In at 2.23 Å (6 O), In at 2.25 Å (6 O)", "Bader_charge_e": 0.62}]}, "search": "32 relaxations at neighbouring places, 52 NEBs and 68 saddles", "hops": [{"hop": "the proton moves to another O", "saddles_on_the_way": 1, "H_moves_Å": [2.49], "film's_change": {"furthest_move": "O by 0.63 Å", "move_over_0.5_Å": "1 O", "bonds_broken": "1 In–O", "bonds_made": "2 In–O"}, "saddle": {"its_unstable_mode_moves_most": "H", "hydrogen": [{"nearest_O_Å": 1.237, "next_O_Å": 1.24, "between_those_O_Å": 2.39, "nearest_O's_metals": "In at 2.23 Å (7 O), In at 2.24 Å (5 O), In at 2.24 Å (6 O)", "Bader_charge_e": 0.59}], "atoms_within_3.5_Å_of_the_moving_H_xyz": "H 0.00 0.00 0.00; O 1.06 0.30 0.57; O -0.97 0.34 -0.70; In 0.68 1.76 -1.07; In -0.41 1.24 1.97; O -1.71 -0.39 1.92; O -0.20 -2.66 -0.20; In -1.61 -1.50 -1.61; O 0.12 2.89 0.81; O 2.01 -1.18 -1.98; In -1.29 -2.40 1.67; In 1.92 -2.60 -0.50; In 3.08 0.05 1.50; O -0.13 1.60 -3.06; In -2.62 1.74 -1.52", "imaginary_wavenumber_cm⁻¹": 1266}, "end": {"hydrogen_is": "a hydroxyl", "hydrogen": [{"nearest_O_Å": 0.971, "next_O_Å": 2.33, "between_those_O_Å": 3.3, "nearest_O's_metals": "In at 2.21 Å (6 O), In at 2.27 Å (6 O), In at 2.31 Å (7 O)", "Bader_charge_e": 0.57}]}, "end_over_the_start_eV": {"r²SCAN": 0.06, "HSE06": 0.07, "DD-PBE0": 0.06, "HISS": 0.04, "HSE06, relaxed": 0.08}, "barrier_eV": {"r²SCAN": 0.93, "HSE06": 0.98, "DD-PBE0": 1.0, "HISS": 1.07, "HSE06, relaxed": 0.99}, "barrier's_range_across_methods": {"eV": 0.14, "percent_of_their_mean": 14}, "repeats": [{"method": "r²SCAN in VASP 6.6.1, with its usual PAW potentials (In_d, Si, O and H), at 600 eV and at the same k-point and structures. Where a filled level lies within 0.5 eV of the conduction edge, the lower of a singlet and a triplet is taken. A charged cell's PBEsol start warns of BRMIX, as it begins from neutral atoms.", "barrier_eV": 0.91}], "zero-point_change_eV": -0.13, "rates": {"100 °C": {"prefactor_THz": 1600.0, "log10_of_the_rate_per_second": {"r²SCAN": 2.6, "HSE06": 2.0, "DD-PBE0": 1.7, "HISS": 0.8, "HSE06, relaxed": 1.9}, "range_in_decades": 1.8, "H's_rate_over_D's": 6.6}, "250 °C": {"prefactor_THz": 310.0, "log10_of_the_rate_per_second": {"r²SCAN": 5.5, "HSE06": 5.1, "DD-PBE0": 4.9, "HISS": 4.2, "HSE06, relaxed": 5.0}, "range_in_decades": 1.3, "H's_rate_over_D's": 3.1}, "400 °C": {"prefactor_THz": 160.0, "log10_of_the_rate_per_second": {"r²SCAN": 7.2, "HSE06": 6.9, "DD-PBE0": 6.7, "HISS": 6.2, "HSE06, relaxed": 6.8}, "range_in_decades": 1.0, "H's_rate_over_D's": 2.4}}}, {"hop": "the proton moves to another O", "saddles_on_the_way": 1, "H_moves_Å": [1.33], "film's_change": {"furthest_move": "O by 0.67 Å", "move_over_0.5_Å": "1 O", "bonds_broken": "2 In–O", "bonds_made": "3 In–O"}, "saddle": {"its_unstable_mode_moves_most": "H", "hydrogen": [{"nearest_O_Å": 1.207, "next_O_Å": 1.25, "between_those_O_Å": 2.4, "nearest_O's_metals": "In at 2.12 Å (6 O), In at 2.18 Å (5 O), In at 2.31 Å (6 O)", "Bader_charge_e": 0.6}], "atoms_within_3.5_Å_of_the_moving_H_xyz": "H 0.00 0.00 0.00; O -1.17 0.28 -0.01; O 1.13 -0.12 -0.53; In -0.04 1.23 -1.79; O 0.75 -1.06 2.07; In -1.87 -1.63 0.75; In 0.82 -2.10 -1.44; In -1.83 1.45 1.64; O -0.39 -2.85 0.08; In 2.08 0.50 1.93; O -0.76 -0.47 -2.78; O 0.17 1.43 2.67; O -2.09 -0.55 2.52; O -0.99 3.18 0.60; In 3.16 0.93 -0.90; O 2.51 2.21 0.79", "imaginary_wavenumber_cm⁻¹": 1027}, "end": {"hydrogen_is": "a hydroxyl", "hydrogen": [{"nearest_O_Å": 0.996, "next_O_Å": 1.79, "between_those_O_Å": 2.6, "nearest_O's_metals": "In at 2.15 Å (7 O), In at 2.24 Å (5 O), In at 2.36 Å (6 O)", "Bader_charge_e": 0.61}]}, "end_over_the_start_eV": {"r²SCAN": 0.93, "HSE06": 0.91, "DD-PBE0": 0.92, "HISS": 0.95, "HSE06, relaxed": 0.92}, "barrier_eV": {"r²SCAN": 1.09, "HSE06": 1.08, "DD-PBE0": 1.1, "HISS": 1.15, "HSE06, relaxed": 1.09}, "barrier's_range_across_methods": {"eV": 0.06, "percent_of_their_mean": 6}, "zero-point_change_eV": -0.11, "rates": {"100 °C": {"prefactor_THz": 420.0, "log10_of_the_rate_per_second": {"r²SCAN": -0.1, "HSE06": 0.0, "DD-PBE0": -0.2, "HISS": -0.9, "HSE06, relaxed": -0.1}, "range_in_decades": 0.9, "H's_rate_over_D's": 3.1}, "250 °C": {"prefactor_THz": 170.0, "log10_of_the_rate_per_second": {"r²SCAN": 3.7, "HSE06": 3.8, "DD-PBE0": 3.6, "HISS": 3.2, "HSE06, relaxed": 3.7}, "range_in_decades": 0.6, "H's_rate_over_D's": 2.3}, "400 °C": {"prefactor_THz": 100.0, "log10_of_the_rate_per_second": {"r²SCAN": 5.8, "HSE06": 5.9, "DD-PBE0": 5.8, "HISS": 5.4, "HSE06, relaxed": 5.9}, "range_in_decades": 0.5, "H's_rate_over_D's": 2.0}}}, {"hop": "the proton moves to another O", "saddles_on_the_way": 2, "at_the_highest": "H turns on its O", "H_moves_Å": [3.14], "film's_change": {"furthest_move": "O by 0.72 Å", "move_over_0.5_Å": "1 O"}, "saddle": {"its_unstable_mode_moves_most": "H", "hydrogen": [{"nearest_O_Å": 0.984, "next_O_Å": 1.97, "between_those_O_Å": 2.74, "nearest_O's_metals": "In at 2.19 Å (6 O), In at 2.20 Å (5 O), In at 2.28 Å (6 O)", "Bader_charge_e": 0.58}], "atoms_within_3.5_Å_of_the_moving_H_xyz": "H 0.00 0.00 0.00; O -0.95 0.19 0.19; O 1.44 1.01 -0.88; In 0.03 2.15 0.34; In -1.08 -1.98 -0.08; O -0.02 -1.81 1.71; O 0.03 -2.03 -1.97; O -1.03 1.13 -2.47; In -2.38 0.67 1.90; O 2.75 -1.53 -0.40; O 1.48 2.34 1.83; O -0.65 1.35 2.98; O -1.99 2.59 0.81; In 0.88 1.98 -2.69; O -2.56 -1.58 -1.73; In 1.87 -2.59 1.38", "imaginary_wavenumber_cm⁻¹": 400}, "end": {"hydrogen_is": "a hydroxyl", "hydrogen": [{"nearest_O_Å": 1.043, "next_O_Å": 1.45, "between_those_O_Å": 2.38, "nearest_O's_metals": "In at 2.09 Å (5 O), In at 2.15 Å (6 O), In at 2.20 Å (6 O)", "Bader_charge_e": 0.62}]}, "end_over_the_start_eV": {"r²SCAN": 0.37, "HSE06": 0.34, "DD-PBE0": 0.34, "HISS": 0.34, "HSE06, relaxed": 0.34}, "barrier_eV": {"r²SCAN": 1.16, "HSE06": 1.18, "DD-PBE0": 1.18, "HISS": 1.19, "HSE06, relaxed": 1.19}, "barrier's_range_across_methods": {"eV": 0.02, "percent_of_their_mean": 2}, "zero-point_change_eV": -0.02, "rates": {"100 °C": {"prefactor_THz": 13.0, "log10_of_the_rate_per_second": {"r²SCAN": -2.6, "HSE06": -2.8, "DD-PBE0": -2.8, "HISS": -2.9, "HSE06, relaxed": -2.9}, "range_in_decades": 0.3, "H's_rate_over_D's": 1.3}, "250 °C": {"prefactor_THz": 14.0, "log10_of_the_rate_per_second": {"r²SCAN": 1.9, "HSE06": 1.8, "DD-PBE0": 1.8, "HISS": 1.7, "HSE06, relaxed": 1.7}, "range_in_decades": 0.2, "H's_rate_over_D's": 1.2}, "400 °C": {"prefactor_THz": 15.0, "log10_of_the_rate_per_second": {"r²SCAN": 4.5, "HSE06": 4.3, "DD-PBE0": 4.3, "HISS": 4.3, "HSE06, relaxed": 4.3}, "range_in_decades": 0.2, "H's_rate_over_D's": 1.2}}}], "notes": ["It also shifts to and from a neighbouring place, over less than 0.2 eV and with too low a barrier back to count as a hop."]}, {"charge": "−1", "start": {"hydrogen_is": "H on metal", "hydrogen": [{"nearest_O_Å": 2.528, "its_metals": "In at 1.84 Å (5 O), In at 1.85 Å (5 O)", "Bader_charge_e": -0.44}]}, "search": "22 relaxations at neighbouring places, 15 NEBs and 17 saddles", "ionising": "It can give electrons to the conduction band, as it becomes a hydroxyl. In r²SCAN the lowest such way found has its top 1.01 eV over the start. That is only an upper bound, and has no rate, since the band lies well over its true edge at this k-point.", "hops": [{"hop": "H moves among the metals", "saddles_on_the_way": 1, "H_moves_Å": [3.2], "film's_change": {"furthest_move": "O by 0.84 Å", "move_over_0.5_Å": "4 O", "bonds_broken": "4 In–O", "bonds_made": "3 In–O"}, "saddle": {"its_unstable_mode_moves_most": "H", "hydrogen": [{"nearest_O_Å": 2.379, "its_metals": "In at 2.08 Å (5 O), In at 2.08 Å (5 O)", "Bader_charge_e": -0.43}], "atoms_within_3.5_Å_of_the_moving_H_xyz": "H 0.00 0.00 0.00; In 0.18 -1.58 -1.34; In -0.03 -1.27 1.65; O -1.70 -1.66 0.05; O 1.50 -1.89 0.28; O 0.31 2.29 1.37; O -2.02 1.66 -0.92; O 0.84 2.16 -1.58; O 1.16 0.23 2.85; In -0.89 1.52 -2.66; Si 1.55 1.69 2.25; In 3.14 -0.61 0.44; In -3.24 -0.02 -0.42; O -1.17 -0.90 -2.92; O 1.65 -1.00 -2.77", "imaginary_wavenumber_cm⁻¹": 246}, "end": {"hydrogen_is": "H on metal", "hydrogen": [{"nearest_O_Å": 2.319, "its_metals": "In at 1.75 Å (4 O), In at 2.19 Å (5 O)", "Bader_charge_e": -0.4}]}, "end_over_the_start_eV": {"r²SCAN": 0.08, "HSE06": -0.02, "DD-PBE0": -0.03, "HISS": -0.12}, "barrier_eV": {"r²SCAN": 0.7, "HSE06": 0.7, "DD-PBE0": 0.71, "HISS": 0.78}, "barrier's_range_across_methods": {"eV": 0.08, "percent_of_their_mean": 11}, "repeats": [{"method": "r²SCAN in VASP 6.6.1, with its usual PAW potentials (In_d, Si, O and H), at 600 eV and at the same k-point and structures. Where a filled level lies within 0.5 eV of the conduction edge, the lower of a singlet and a triplet is taken. A charged cell's PBEsol start warns of BRMIX, as it begins from neutral atoms.", "barrier_eV": 0.7}], "zero-point_change_eV": -0.08, "rates": {"100 °C": {"prefactor_THz": 240.0, "log10_of_the_rate_per_second": {"r²SCAN": 4.9, "HSE06": 4.9, "DD-PBE0": 4.8, "HISS": 3.9}, "range_in_decades": 1.1, "H's_rate_over_D's": 2.0}, "250 °C": {"prefactor_THz": 140.0, "log10_of_the_rate_per_second": {"r²SCAN": 7.4, "HSE06": 7.4, "DD-PBE0": 7.3, "HISS": 6.6}, "range_in_decades": 0.8, "H's_rate_over_D's": 1.6}, "400 °C": {"prefactor_THz": 110.0, "log10_of_the_rate_per_second": {"r²SCAN": 8.8, "HSE06": 8.8, "DD-PBE0": 8.7, "HISS": 8.2}, "range_in_decades": 0.6, "H's_rate_over_D's": 1.5}}}, {"hop": "H moves among the metals", "saddles_on_the_way": 2, "H_moves_Å": [3.97], "film's_change": {"furthest_move": "O by 1.70 Å", "move_over_0.5_Å": "7 O and 1 In", "bonds_broken": "6 In–O", "bonds_made": "6 In–O"}, "saddle": {"its_unstable_mode_moves_most": "H", "hydrogen": [{"nearest_O_Å": 2.212, "its_metals": "In at 1.75 Å (4 O)", "Bader_charge_e": -0.37}], "atoms_within_3.5_Å_of_the_moving_H_xyz": "H 0.00 0.00 0.00; In 1.72 -0.03 0.32; O -0.24 1.01 -1.95; O -0.79 0.20 2.33; O 1.23 -1.84 1.26; Si -1.71 0.37 -1.93; O -1.71 -1.26 -1.55; In -0.90 -1.90 1.75; In -2.09 1.60 1.21; O -2.57 1.18 -0.84; O 2.71 0.84 -1.29; O 2.20 1.05 2.00; In 0.22 3.16 -1.15; O -0.89 3.27 0.62", "imaginary_wavenumber_cm⁻¹": 160}, "end": {"hydrogen_is": "H on metal", "hydrogen": [{"nearest_O_Å": 2.499, "its_metals": "In at 1.89 Å (5 O), In at 2.00 Å (5 O)", "Bader_charge_e": -0.47}]}, "end_over_the_start_eV": {"r²SCAN": -0.09, "HSE06": -0.08, "DD-PBE0": -0.07, "HISS": -0.03}, "barrier_eV": {"r²SCAN": 1.64, "HSE06": 1.54, "DD-PBE0": 1.54, "HISS": 1.53}, "barrier's_range_across_methods": {"eV": 0.11, "percent_of_their_mean": 7}, "zero-point_change_eV": -0.01, "rates": {"100 °C": {"prefactor_THz": 8.7, "log10_of_the_rate_per_second": {"r²SCAN": -9.3, "HSE06": -7.9, "DD-PBE0": -7.8, "HISS": -7.7}, "range_in_decades": 1.5, "H's_rate_over_D's": 1.4}, "250 °C": {"prefactor_THz": 7.9, "log10_of_the_rate_per_second": {"r²SCAN": -2.9, "HSE06": -1.9, "DD-PBE0": -1.9, "HISS": -1.8}, "range_in_decades": 1.1, "H's_rate_over_D's": 1.3}, "400 °C": {"prefactor_THz": 7.6, "log10_of_the_rate_per_second": {"r²SCAN": 0.6, "HSE06": 1.4, "DD-PBE0": 1.4, "HISS": 1.4}, "range_in_decades": 0.8, "H's_rate_over_D's": 1.2}}}], "notes": ["At the start, relaxing in HSE06 led to another structure, with a move of 0.6 Å, so that has no value."]}], "note_on_the_runs": "A run of rough relaxations has up to four, with the time of all and the steps of the longest.", "run_times": ["rough r²SCAN relaxations of a search, in our DFT code, 15 runs (156 atoms): 158 to 1,284 s each on 4 vCPUs (AMD EPYC, Intel Xeon).", "rough r²SCAN bands, with their saddles and descents, in our DFT code, 67 runs (156 atoms): 156 to 5,545 s each on 4 vCPUs (AMD EPYC, Intel Xeon).", "r²SCAN saddle search and single point, in our DFT code, 6 runs (156 atoms): 213 to 697 s each on 8 vCPUs (AMD EPYC, Intel Xeon).", "single points in HSE06, DD-PBE0, HISS, with the search for lower states, in our DFT code, 10 runs (156 atoms): 37 to 72 s each on one H100.", "HSE06 saddle search and single point, in our DFT code, 5 runs (156 atoms): 26 to 34 s each on one H100.", "r²SCAN relaxation and single point, in our DFT code, 5 runs (156 atoms): 214 to 469 s each on 8 vCPUs (AMD EPYC, Intel Xeon).", "HSE06 relaxation and single point, in our DFT code, 5 runs (156 atoms): 22 to 26 s each on one H100.", "the whole cell's rough r²SCAN force constants, by finite differences, in our DFT code, 7 runs (156 atoms): 147 to 212 s each on one H100."]}